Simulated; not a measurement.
{"formula": "CaNiTi(PO4)3", "space_group": "R3c", "property": "magnetic ground state among collinear orders", "method": {"name": "r²SCAN+U (U = 2.4 eV on Ni and 1.4 eV on Ti)", "program": "dft", "known_error": "On oxides and halides with a U in our tests, it told rightly whether a magnet has a net moment or is an antiferromagnet in 158 of 184, missed measured ordered moments by 0.3 μB on average, and gave an order to 10 of 11 that really have none. Its competing phases and elements may have used any of our builds. Put on one zero, their energies agreed within 0.13 meV per atom in nine of ten, but about one magnetic run in fifty ended in another state."}, "notes": ["The moments are spins alone, and a site's is that within a sphere whose radius is about 0.4 of its atom's shortest bond.", "A label such as O1 counts that element's sites, in the structure's order.", "The polarisation is averaged over about 0.1 eV."], "caution": "Some of these results are doubtful; see the notes after them.", "structure": {"cell": {"a": 8.522, "c": 21.674}, "sites": [["Ca", "6a", 0, 0, -0.0005], ["Ni", "6a", 0, 0, 0.1426], ["Ti", "6a", 0, 0, 0.3507], ["P", "18b", 0.0441, 0.3791, 0.4127], ["O", "18b", 0.0275, 0.2087, 0.6873], ["O", "18b", 0.0304, 0.1909, 0.4125], ["O", "18b", 0.1541, 0.4722, 0.4714], ["O", "18b", 0.1682, 0.4792, 0.7483]], "relaxed_in": "r²SCAN+U (U = 2.4 eV on Ni and 1.4 eV on Ti)", "starting_structure": "a calculated one from the Materials Project"}, "values": {"magnetic_order": "ferromagnetic", "kind_of_order_is_decided_in_this_method": true, "net_moment_μB_per_formula_unit": 1.0, "magnetisation_T": 0.051, "site_moments_μB": {"Ni": 1.39, "O1": -0.07, "O4": -0.05}, "spin_polarisation_at_fermi_level_percent": 100, "whole_band_gap_of_the_insulating_spin_eV": 3.07, "list_of_orders": [{"order": "parallel spins", "energy_meV_per_magnetic_atom": 0}, {"order": "spins opposed in 1/6 of the Ni–Ni pairs at 6.10 Å", "energy_meV_per_magnetic_atom": 23}, {"order": "spins opposed in 1/3 of the Ni–Ni pairs at 6.10 Å", "energy_meV_per_magnetic_atom": 62}, {"order": "spins opposed in half of the Ni–Ni pairs at 6.10 Å", "energy_meV_per_magnetic_atom": 72}, {"order": "spins opposed in all of the Ni–Ni pairs at 6.10 Å", "energy_meV_per_magnetic_atom": 266}]}, "ground_state": {"method": "r²SCAN+U", "program": "dft", "energy_above_hull_meV_per_atom": 64}, "notes_on_the_results": {"notes": ["By their coarse meshes of k-points, the list's energies can be several meV off.", "This is the lowest state found from seven collinear starts. The list's distances and energies, per Ni, are from rougher runs with fewer k-points, on the structure relaxed from parallel spins. With the two compared states relaxed and with the full k-points, the best other state (spins opposed in half of the pairs at 6.10 Å) lies 5.3 meV per Ni higher. The best other state turns over less often than the simplest orders do, as with two layers up and two down, or unevenly, as with one spin in four. Against parallel spins, the lowest of the simplest lies at +37 meV per Ni with the full k-points. The gap depends on the magnetic order: on the k-points of the final runs in r²SCAN+U, an order with opposed spins at +5.3 meV per Ni has a gap of about 0.5 eV, where the given order has none. The list leaves out further states, from +136 up.", "The best other state, which lay at +72 meV per Ni in the rougher runs, has relaxed into a structure that differs from the ground state's by a strain of up to 0.9% and shifts of up to 0.28 Å. A start with parallel spins that is relaxed from there reaches no clearly lower form.", "The electrons with a U may settle in several states, and this is the lowest that a search found in this cell.", "It is a half-metal, with its gap in the minority spin.", "The crystal comes out as a metal with its U, which suits insulators: a U favours moments, and an order of charges or orbitals that would open a gap can be missed."]}}